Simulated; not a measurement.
{"formula": "Zn2Si2AsP3", "space_group": "C2", "property": "Bader charges", "method": {"name": "r²SCAN, with Bader's analysis of the density", "program": "our DFT code", "known_error": "In our tests on over 100 crystals, our DFT code's and VASP's mean charges of an element differed by 0.01 e in the median, and by about 0.3 e at most, in perchlorates, where our DFT code's match a calculation with all the electrons."}, "notes": ["A Bader charge is not an oxidation state: in a salt it's usually smaller, and in an alloy it also counts how the atoms share the space.", "Our own script averages the atoms' charges, and gives any maximum of the density on a bond between two like atoms of a non-metal or metalloid to those atoms.", "The remaining notes are on the crystal's structure and ground state.", "The gap in r²SCAN is typically 20 to 30% too narrow, by our tests."], "values": {"mean_charges_e": {"Zn": 0.65, "Si": 1.96, "As": -1.06, "P": -1.39}, "mean_basin_volumes_Å3": {"Zn": 14.5, "Si": 9.7, "As": 27.7, "P": 26.6}}, "structure": {"cell": {"a": 11.867, "b": 5.424, "c": 5.443, "beta": 116.99}, "sites": [["Zn", "4c", 0.1287, 0, 0.8704], ["Si", "4c", 0.1269, 0.5136, 0.3824], ["As", "2a", 0, 0.2698, 0], ["P", "2b", 0, 0.7427, 0.5], ["P", "4c", 0.2499, 0.7595, 0.268]], "relaxed_in": "r²SCAN", "starting_structure": "a calculated one from the Materials Project"}, "ground_state": {"method": "r²SCAN", "program": "our DFT code", "energy_above_hull_meV_per_atom": 4, "magnetic_order": "none"}, "run_times": {"this_property": ["Our DFT code, r²SCAN single point with Bader charges (8 atoms, 245 k-points): 11 s on 4 vCPUs (AMD EPYC)."]}}